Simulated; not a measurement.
{"formula": "BaAuF6", "space_group": "P-1", "property": "phonon spectrum", "method": {"name": "harmonic phonons by finite displacements in r²SCAN", "program": "The DFT code for the forces and phonopy 4.13 for the interpolation, with our own scripts for the force constants and sums", "known_error": "In our tests of r²SCAN on magnetic insulators, mostly with a U, the highest optical frequency at Γ, without any longitudinal shift, was typically 1% from the measured one and at worst 35% (17 crystals), and the entropy, which lacks the spins' part, up to 22% too low (4)."}, "notes": ["The force constants are from frozen waves at 8 distinct wavevectors, on a superlattice that is at least 9 Å across.", "The LO–TO splitting is from Born charges and ε∞ found by perturbation theory with PBEsol+U, on the crystal as relaxed in PBEsol+U, with a U of 2.5 eV on Au, so the longitudinal modes and the highest frequency are less sure than the rest.", "The optical frequencies at Γ are without the shift of the longitudinal modes.", "On a superlattice under 10 Å across the displacements may be off by 5% or more, since it has few of the long waves on which they rest.", "The sums over the modes are given whether or not the crystal survives to each temperature, and leave out anharmonicity, thermal expansion and the spins' part.", "An instability between the calculated wavevectors could be missed, as could a weak one to a uniform strain.", "The Debye temperature is that of a Debye spectrum with the same mean frequency, and can lie far from the usual one, which rests on the sound waves.", "The dispersion's lines are in the reciprocal axes of the conventional cell, and run from Γ up to the wave that doubles the primitive cell. A point with * is interpolated, which is least sure for the lowest branches, and can make a real mode imaginary. At ζ = 0 the longitudinal modes have their shift for that direction. On a superlattice under 10 Å across, a low mode with * can be off by half or more, as one was in our test of HfVGe.", "Wavevectors q are in the reciprocal axes of the conventional cell.", "The values leave out spin–orbit coupling.", "The remaining notes are on the crystal's structure and ground state.", "r²SCAN can choose the wrong magnetic order, or give one to a crystal that really has none."], "caution": "The crystal's structure or ground state is in some doubt; see the notes after the results.", "structure": {"cell": {"a": 4.682, "b": 5.036, "c": 5.121, "alpha": 95.9, "beta": 98.36, "gamma": 98.04}, "sites": [["Ba", "1a", 0, 0, 0], ["Au", "1h", 0.5, 0.5, 0.5], ["F", "2i", 0.1544, 0.5599, 0.2688], ["F", "2i", 0.269, 0.1653, 0.5564], ["F", "2i", 0.4367, 0.7462, 0.851]], "relaxed_in": "r²SCAN", "starting_structure": "a calculated one from the Open Quantum Materials Database"}, "values": {"has_imaginary_modes": false, "highest_frequency_cm-1": 614, "optical_frequencies_at_gamma_cm-1": [82, 89, 100, 110, 129, 166, 170, 202, 209, 218, 231, 236, 248, 258, 276, 369, 376, 449, 562, 565, 573], "highest_longitudinal_frequency_at_gamma_cm-1": 612, "frequencies_at_zone_boundary_cm-1": {"q = (0, 1/2, 1/2)": [42, 53, 62, 83, 93, 94, 114, 118, 156, 169, 177, 202, 232, 236, 240, 252, 270, 279, 371, 385, 434, 558, 584, 597], "q = (1/2, 1/2, 0)": [49, 64, 69, 78, 88, 104, 117, 124, 143, 160, 194, 202, 218, 234, 242, 250, 278, 282, 356, 397, 460, 557, 571, 593], "q = (1/2, 0, 1/2)": [52, 62, 70, 79, 102, 106, 115, 124, 135, 178, 186, 200, 226, 232, 243, 250, 271, 282, 360, 401, 452, 556, 573, 591], "q = (1/2, 0, 0)": [54, 54, 78, 80, 86, 94, 113, 135, 152, 168, 195, 214, 218, 232, 237, 250, 274, 286, 369, 378, 435, 556, 581, 614], "q = (0, 0, 1/2)": [58, 60, 67, 69, 88, 107, 119, 123, 152, 180, 186, 210, 219, 235, 241, 253, 259, 285, 354, 417, 441, 555, 566, 600], "q = (0, 1/2, 0)": [60, 61, 68, 70, 86, 93, 105, 119, 166, 169, 195, 212, 216, 235, 236, 254, 270, 284, 347, 413, 443, 555, 572, 606], "q = (1/2, 1/2, 1/2)": [73, 76, 77, 85, 85, 98, 107, 123, 144, 170, 177, 201, 208, 233, 233, 251, 275, 303, 375, 379, 459, 561, 570, 580]}, "dispersion_cm-1": {"(ζ, 0, 0)": {"ζ = 0": [0, 0, 0, 82, 98, 100, 122, 129, 166, 170, 209, 218, 224, 232, 236, 253, 258, 280, 375, 376, 449, 562, 569, 606], "ζ = 1/8*": [15, 21, 34, 80, 97, 104, 121, 128, 165, 166, 209, 214, 223, 233, 238, 252, 261, 281, 374, 377, 447, 560, 571, 607], "ζ = 1/4*": [30, 42, 61, 74, 95, 106, 121, 124, 156, 167, 204, 211, 223, 233, 241, 249, 267, 283, 372, 377, 442, 558, 576, 610], "ζ = 3/8*": [43, 60, 66, 79, 90, 101, 114, 132, 152, 168, 197, 212, 221, 232, 239, 249, 272, 285, 370, 377, 437, 557, 580, 613], "ζ = 1/2": [54, 54, 78, 80, 86, 94, 113, 135, 152, 168, 195, 214, 218, 232, 237, 250, 274, 286, 369, 378, 435, 556, 581, 614]}, "(0, ζ, 0)": {"ζ = 0": [0, 0, 0, 85, 93, 100, 129, 129, 170, 176, 203, 209, 218, 232, 236, 248, 258, 280, 376, 385, 449, 562, 572, 587], "ζ = 1/8*": [18, 19, 28, 84, 91, 101, 123, 129, 170, 176, 203, 206, 218, 233, 236, 250, 260, 281, 367, 393, 448, 560, 572, 591], "ζ = 1/4*": [34, 37, 52, 79, 87, 103, 115, 125, 169, 173, 199, 207, 218, 234, 236, 252, 264, 282, 357, 403, 446, 558, 572, 598], "ζ = 3/8*": [49, 54, 69, 75, 80, 99, 109, 120, 168, 169, 196, 210, 217, 234, 236, 253, 268, 284, 350, 410, 444, 556, 572, 604], "ζ = 1/2": [60, 61, 68, 70, 86, 93, 105, 119, 166, 169, 195, 212, 216, 235, 236, 254, 270, 284, 347, 413, 443, 555, 572, 606]}, "(0, 0, ζ)": {"ζ = 0": [0, 0, 0, 87, 92, 100, 129, 131, 166, 170, 203, 209, 218, 231, 236, 249, 263, 279, 376, 395, 449, 562, 565, 586], "ζ = 1/8*": [17, 18, 28, 86, 90, 103, 128, 130, 164, 169, 202, 211, 217, 232, 237, 250, 262, 280, 371, 400, 448, 561, 566, 588], "ζ = 1/4*": [33, 36, 54, 80, 86, 109, 126, 126, 158, 170, 199, 212, 217, 233, 238, 251, 261, 282, 362, 409, 445, 558, 566, 594], "ζ = 3/8*": [47, 52, 70, 76, 80, 110, 121, 124, 154, 174, 192, 210, 219, 234, 240, 253, 259, 284, 356, 415, 442, 556, 566, 599], "ζ = 1/2": [58, 60, 67, 69, 88, 107, 119, 123, 152, 180, 186, 210, 219, 235, 241, 253, 259, 285, 354, 417, 441, 555, 566, 600]}}, "density_of_states": {"bin_width_cm-1": 40, "percent_of_modes": [1, 13, 15, 8, 9, 14, 11, 4, 2, 5, 2, 3, 0, 4, 7, 1]}, "mean_frequency_cm-1": 243, "mean_frequency_by_element_cm-1": {"Ba": 91, "Au": 168, "F": 281}, "debye_temperature_of_the_mean_frequency_K": 466, "widest_gap_cm-1": 88, "branch_groups": [{"branches": 18, "range_cm-1": [0, 303], "kinetic_energy_percent": {"F": 69, "Ba": 17, "Au": 14}}, {"branches": 2, "range_cm-1": [347, 420], "kinetic_energy_percent": {"F": 93}}, {"branches": 1, "range_cm-1": [434, 463], "kinetic_energy_percent": {"F": 100}}, {"branches": 3, "range_cm-1": [551, 614], "kinetic_energy_percent": {"F": 89, "Au": 11}}], "zero_point_energy_meV_per_atom": 45.2, "vibrational_free_energy_meV_per_atom": {"50 K": 45, "100 K": 41, "200 K": 25, "298 K": 0, "600 K": -118, "1000 K": -333}, "vibrational_entropy_J_per_K_mol_atoms": {"50 K": 3.4, "100 K": 9.8, "200 K": 20.7, "298 K": 28.9, "600 K": 45.0, "1000 K": 57.4}, "isochoric_heat_capacity_J_per_K_mol_atoms": {"50 K": 6.1, "100 K": 12.5, "200 K": 19.0, "298 K": 21.6, "600 K": 24.0, "1000 K": 24.6}, "isochoric_specific_heat_at_298_K_J_per_g_K": 0.386, "mean_on_site_force_constant_N_per_m": {"Ba": 77, "Au": 677, "F": 115}, "rms_displacement_along_one_axis_at_298_K_Å": {"Ba": 0.102, "Au": 0.089, "F": 0.127}, "rms_displacement_along_one_axis_at_0_K_Å": {"Ba": 0.04, "Au": 0.032, "F": 0.067}, "rms_displacement_by_axis_at_298_K_Å": {"Ba": {"a": 0.096, "b": 0.106, "c": 0.106}, "Au": {"a": 0.087, "b": 0.091, "c": 0.091}, "F": {"a": 0.122, "b": 0.131, "c": 0.13}}}, "ground_state": {"method": "r²SCAN", "program": "dft", "energy_above_hull_meV_per_atom": 22, "magnetic_order": "antiferromagnetic"}, "notes_on_the_results": {"notes": ["The zone's boundary is listed only where a wave doubles the cell. The softest mode there has 39% of its kinetic energy on Au, 39% on Ba and 23% on F.", "The forces are those of its calculated antiferromagnetic order at 0 K.", "The remaining notes are on the crystal's structure and ground state.", "Without a U, the gap in r²SCAN of a compound with moments on an open d shell can be several times too narrow."]}, "run_times": {"this_property": ["r²SCAN single point, 124 runs (spin-polarised): from 10 s (16 atoms, 144 k-points) to 41 s (32 atoms, 72 k-points) on 16 vCPUs, summing to 57 min.", "PBEsol+U single point, 4 runs (16 atoms, spin-polarised): from 11 s (24 k-points, light settings) to 16 s (40 k-points) on 4 vCPUs (AMD EPYC), summing to 54 s.", "PBEsol+U single point, 2 runs (16 atoms, spin-polarised): 20 s (168 k-points) and 22 s (192 k-points) on 16 vCPUs (AMD EPYC).", "PBEsol+U search for the lowest filling of the orbitals, 2 runs (16 atoms, 12 k-points, spin-polarised, light settings): 5 to 8 s each on 4 vCPUs (AMD EPYC).", "PBEsol+U relaxation, 2 runs (16 atoms, spin-polarised): 15 s (40 k-points, 9 steps) and 16 s (96 k-points, 2 steps) on 16 vCPUs (AMD EPYC).", "PBEsol+U single point with band energies, 3 runs (16 atoms, 168 k-points, spin-polarised): from 11 s (bands at 15 k-points) to 22 s (bands at 297 k-points) on 16 vCPUs (AMD EPYC), summing to 51 s.", "PBEsol+U DFPT permittivity and Born charges with their ground state (16 atoms, 108 k-points, further k-points of its own for the field's response, spin-polarised): 1.7 min on 16 vCPUs (AMD EPYC).", "phonopy, phonon spectrum and thermal properties from given force constants (8 atoms): 3 s on 4 vCPUs (AMD EPYC).", "phonopy, phonon density of states from given force constants (8 atoms): 2 s on 4 vCPUs (AMD EPYC).", "phonopy, phonon dispersion from given force constants (8 atoms): 1 s on 4 vCPUs (AMD EPYC).", "Together these used 16 vCPU-hours."]}}